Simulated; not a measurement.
{"formula": "C7H9CuMo3N5O10", "space_group": "P2_1/m", "property": "band gap", "method": {"name": "HSE06, without phonons or spin–orbit coupling", "program": "dft", "known_error": "In our tests on nine magnetic oxides of copper, HSE06's gap was always wider than the measured one, by 1.4 eV on average."}, "notes": ["Excitations within a partly filled d shell can absorb light far below this gap.", "Coordinates of k are in the reciprocal axes of the conventional cell.", "The remaining notes are on the crystal's structure and ground state.", "r²SCAN binds monovalent Cu in oxides too weakly against divalent Cu and the metal, by about 0.1 eV for each Cu atom in our test against measurement. So it makes Cu₂O unstable against CuO and Cu, though the real one is stable.", "r²SCAN+rVV10 can choose the wrong magnetic order, or give one to a crystal that really has none."], "values": {"band_gap_eV": 2.72, "gap_type": "indirect", "valence_top_at": "zone-boundary point k = (0, 0, 0.5)", "conduction_bottom_at": "zone-boundary point k = (0.5, 0.5, −0.5)", "least_direct_gap_eV": 2.93, "least_direct_gap_at": "zone-boundary point k = (0.5, 0.5, 0)", "sizes_of_the_largest_moments_within_atomic_spheres_μB": {"Cu": 0.76}}, "structure": {"cell": {"a": 8.745, "b": 7.525, "c": 11.353, "beta": 90.74}, "sites": [["Cu", "2a", 0, 0, 0], ["Mo", "2e", 0.3284, 0.25, 0.8787], ["Mo", "4f", 0.3758, 0.0021, 0.1239], ["C", "2e", 0.0234, 0.25, 0.5038], ["C", "2e", 0.1846, 0.25, 0.4652], ["C", "2e", 0.5986, 0.25, 0.481], ["C", "2e", 0.7653, 0.25, 0.505], ["C", "2e", 0.8911, 0.25, 0.4318], ["C", "4f", 0.0913, 0.606, 0.7637], ["O", "2e", 0.1357, 0.25, 0.9191], ["O", "2e", 0.3279, 0.25, 0.7292], ["O", "2e", 0.3826, 0.25, 0.0827], ["O", "2e", 0.5799, 0.25, 0.8899], ["O", "4f", 0.1795, 0.5346, 0.0983], ["O", "4f", 0.3918, 0.0213, 0.2719], ["O", "4f", 0.3922, 0.0125, 0.9166], ["N", "2e", 0.8278, 0.25, 0.6138], ["N", "2e", 0.8934, 0.25, 0.3071], ["N", "2e", 0.9829, 0.25, 0.6164], ["N", "4f", 0.0701, 0.6595, 0.8721], ["H", "2e", 0.261, 0.25, 0.5415], ["H", "2e", 0.5357, 0.25, 0.5633], ["H", "2e", 0.77, 0.25, 0.6901], ["H", "4f", 0.0905, 0.0301, 0.7323], ["H", "4f", 0.2097, 0.1335, 0.4112], ["H", "4f", 0.4354, 0.6333, 0.5704]], "relaxed_in": "r²SCAN+rVV10", "starting_structure": "a measured one from the Crystallography Open Database"}, "ground_state": {"method": "r²SCAN+rVV10", "program": "dft", "energy_above_hull_meV_per_atom": 190, "band_gap_eV": 1.41, "magnetic_order": "antiferromagnetic"}, "run_times": {"this_property": ["HSE06 single point with band energies (70 atoms, 12 k-points, bands at 6 k-points, spin-polarised): 1.7 min on 32 vCPUs (AMD EPYC)."]}}